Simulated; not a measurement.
{"formula": "Rb3SrPb2F9", "space_group": "P-3m1", "property": "refractive index and optical absorption", "method": {"name": "r²SCAN with spin–orbit coupling, by independent particles, with the shift that would give HSE06's gap without the coupling, and without excitons, local fields or phonons", "program": "dft", "known_error": "In our tests it missed 15 measured gaps of compounds of Tl, Pb or Bi by 0.4 eV on average, mostly too low, and eight refractive indices were 4% too high."}, "notes": ["Each transition is smeared by 0.1 eV, which limits how well an onset is placed.", "In our tests on five halides of Tl or Pb, HSE06's gap with the coupling was 0.4 to 1.0 eV narrower than the measured one.", "The remaining notes are on the crystal's structure and ground state.", "Without spin–orbit coupling, the gap in r²SCAN of a halide of Tl or Pb is typically about 10% too narrow.", "With spin–orbit coupling a gap in r²SCAN is usually too narrow, so it needn't be nearer the real one than the gap without."], "structure": {"cell": {"a": 6.728, "c": 8.38}, "sites": [["Rb", "1a", 0, 0, 0], ["Rb", "2d", "1/3", "2/3", 0.2743], ["Sr", "1b", 0, 0, 0.5], ["Pb", "2d", "1/3", "2/3", 0.8219], ["F", "3e", 0.5, 0, 0], ["F", "6i", 0.1576, 0.8424, 0.6793]], "relaxed_in": "r²SCAN", "starting_structure": "a calculated one from the Alexandria database"}, "values": {"refractive_index_at_long_wavelengths": 1.57, "electronic_permittivity": 2.46, "refractive_index_at_589_nm": 1.6, "refractive_index_at_589_nm_by_polarisation": {"across c": 1.59, "along c": 1.6}, "birefringence_at_long_wavelengths": 0.003, "birefringence_at_589_nm": 0.005, "abbe_number": 29, "onset_of_direct_absorption_at_1_per_μm_eV": 4.4, "onset_above_band_gap_eV": 0.01, "onset_of_direct_absorption_at_10_per_μm_eV": 4.76, "direct_absorption_at_589_nm_per_μm": 0, "efficiency_of_an_ideal_solar_cell_0.5_μm_thick_by_direct_absorption_percent": 0.0}, "ground_state": {"method": "r²SCAN", "program": "dft", "energy_above_hull_meV_per_atom": 73, "magnetic_order": "none"}, "notes_on_the_results": {"notes": ["Every transition is moved up by 0.73 eV, which without the coupling would make the least direct gap 4.92 eV, as in HSE06. The coupling narrows r²SCAN's least direct gap by 0.53 eV, to 3.67 eV, which the shift makes 4.40 eV. It narrows r²SCAN's band gap by 0.53 eV, and the same change turns the 4.92 eV in HSE06 into 4.40 eV.", "The polarisations' onsets lie close together: their spread, from where one reaches 1 per μm to where all do, is 0.04 eV.", "Up to 11 eV, the mean ε₂, smoothed by 0.1 eV, has peaks of 1.4 at 5.5 eV, 1.9 at 6.3 eV, 1.6 at 8.2 eV and 1.5 at 9.1 eV.", "Without the coupling, by the same functional and shift, absorption would reach 1 per μm at 4.98 eV, which is 0.06 eV above its band gap of 4.92 eV; the spread between polarisations would be 0.29 eV; the index at 589 nm would be 1.58; the Abbe number would be 34.8; a film's efficiency would be 0.0%."]}, "run_times": {"this_property": ["r²SCAN single point (15 atoms, 36 k-points): 10 s on 4 vCPUs (Intel Xeon).", "HSE06 single point with band energies (15 atoms, 18 k-points, bands at 1 k-point): 15 s on 16 vCPUs (Intel Xeon).", "r²SCAN+SOC single point with band energies (15 atoms, 36 k-points, with a search for the band edges over many further k-points): 10 s on 16 vCPUs (Intel Xeon).", "r²SCAN+SOC single point with independent-particle optics (15 atoms, 48 k-points, 3,072-point k-mesh for the optics, 262 bands): 8.5 min on 16 vCPUs (Intel Xeon).", "r²SCAN single point with independent-particle optics (15 atoms, 48 k-points, 3,072-point k-mesh for the optics, 131 bands): 1.8 min on 16 vCPUs (Intel Xeon).", "r²SCAN single point with independent-particle optics (15 atoms, 72 k-points, 131 bands, k·p interpolation between the k-points): 61 s on 4 vCPUs (Intel Xeon).", "Together these used 2.9 vCPU-hours."]}}